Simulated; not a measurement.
{"material": "amorphous Nb₀.₉Y₀.₁O₂.₄ on InAs", "family": "amorphous insulators on silicon, germanium and other cubic channels", "design": {"channel": "InAs", "host": "Nb", "guest": "Y", "share": 0.1, "nitrogen": 0}, "what": "one periodic stack of amorphous Nb₀.₉Y₀.₁O₂.₄ and InAs(001), with two interfaces", "formula": "In48Nb38Y4As40O113", "method": "A stack is periodic, with two abrupt interfaces on InAs(001), and has no native oxide, interlayer, hydrogen or fixed charge. Both of the channel's faces end in In. The insulator has just enough extra anions to take the electrons of the faces' cut bonds. The insulator was melted and quenched between the faces by the learned potential PET-MAD, with every mass set to 25 u, under restraints that keep the channel whole, its back bonds free of anions, the anions apart and the film unpolarised. Then r²SCAN relaxed it for up to about eight steps at one k-point, with the channel's inner planes held, and lined up the two sides by the potentials at their atoms. The insulator's edges are medians over 6 cells of the glass alone, which PET-MAD quenched and r²SCAN relaxed. They are from PBE0 with 1/ε∞ of exact exchange, in one snapshot of PET-MAD's zero-point and 300 K vibrations. The channel's edges are HSE06's at r²SCAN's lattice, with the valence edge raised as spin–orbit coupling raises r²SCAN's. The code is our DFT code, but for the channel's lattice and spin–orbit shift and the glass's ε∞, which are VASP's.", "check_against_measurements": {"summary": "This method failed its check, against internal photoemission from one group on 12 channels and photoemission from seven groups on silicon. Between channels, a change in the insulator's conduction edge over the channel's valence edge was 0.68 eV off (root mean square), where 0.5 was allowed and predicting no change gives 0.70. A change of insulator was 0.69 eV off for electrons, against 0.64, and 0.87 for holes, against 0.92. Without silica, both were about twice as far off as predicting no change. Against internal photoemission, the conduction edges of insulators other than silica lay 0.5 eV too low on silicon, on average, and 0.5 eV too high on germanium. Barriers for holes were 0.7 eV too high on average, and Al₂O₃'s and HfO₂'s on silicon 0.9 to 2.3 eV too high. Nine of the alloy channels weren't compared, SiGe among them. The channel's gap, which the barrier for electrons subtracts, is unchecked, as are the density, the permittivity and the bonds.", "properties": {}}, "caveats": ["The potential feels no long-range field, and it sets where the ions near the interface end up, and so the interface's dipole. Melting eight pairs again in r²SCAN moved their mean barriers by up to 0.7 eV, and the standard errors leave that out.", "A stack has a gap if r²SCAN gives it over 0.3 eV at its one k-point. The others are averaged in, and the mean is unsound if they are the majority.", "By our own rule, a cell is partly crystallised if its cations' strongest Bragg peak is over half a perfect crystal's. Glassy ones have 0.15 to 0.4 of it, and some lie between.", "The hybrid's gaps of these glasses can miss those of real films by about 2 eV either way. Silica's is 9.9 eV against a measured 8.9 (Afanas'ev and Stesmans, 2000)."], "this_stack": {"electron_barrier_ev": 1.868, "hole_barrier_ev": 3.409, "r2scan_gap_at_one_k_point_ev": 1.251}, "mean_of_all_stacks": {"electron_barrier_ev": 2.143, "hole_barrier_ev": 3.132, "percent_with_a_gap": 100.0}, "partly_crystallised": false, "strongest_bragg_peak_of_the_cations": 0.3, "mean_atom_of_the_channel_faces": {"bonds_to_insulator_anions": 2.438, "bonds_to_insulator_cations": 0.125, "bonds_along_the_face": 0.0, "share_with_under_four_bonds": 0.062}, "largest_force_left_ev_angstrom": 0.254, "quench_ps": 13.8, "structure_from_learned_potential": {"lattice_angstrom": [[12.219, 0.0, 0.0], [0.0, 12.219, 0.0], [0.0, 0.0, 35.939]], "sites_fractional": [["In", 0.9917, 0.979, 0.4146], ["In", 0.271, 0.2812, 0.4246], ["In", 0.9619, 0.477, 0.4245], ["In", 0.24, 0.7361, 0.4282], ["In", 0.5452, 0.05, 0.4311], ["In", 0.7778, 0.2404, 0.4365], ["In", 0.4969, 0.48, 0.4147], ["In", 0.7587, 0.77, 0.4264], ["As", 0.1213, 0.383, 0.3846], ["As", 0.3823, 0.1309, 0.3872], ["As", 0.1364, 0.8642, 0.3801], ["As", 0.3713, 0.6253, 0.381], ["As", 0.6403, 0.3616, 0.3826], ["As", 0.8765, 0.1279, 0.382], ["As", 0.6217, 0.888, 0.3867], ["As", 0.8702, 0.6317, 0.3837], ["In", 0.003, 0.2519, 0.3404], ["In", 0.2585, 0.0064, 0.3412], ["In", 0.9982, 0.7467, 0.3394], ["In", 0.2483, 0.5007, 0.3393], ["In", 0.5031, 0.2531, 0.3406], ["In", 0.7498, 0.0014, 0.3404], ["In", 0.501, 0.754, 0.3414], ["In", 0.7471, 0.5007, 0.341], ["As", 0.125, 0.125, 0.2975], ["As", 0.375, 0.375, 0.2975], ["As", 0.125, 0.625, 0.2975], ["As", 0.375, 0.875, 0.2975], ["As", 0.625, 0.125, 0.2975], ["As", 0.875, 0.375, 0.2975], ["As", 0.625, 0.625, 0.2975], ["As", 0.875, 0.875, 0.2975], ["In", 0.0, 0.0, 0.255], ["In", 0.25, 0.25, 0.255], ["In", 0.0, 0.5, 0.255], ["In", 0.25, 0.75, 0.255], ["In", 0.5, 0.0, 0.255], ["In", 0.75, 0.25, 0.255], ["In", 0.5, 0.5, 0.255], ["In", 0.75, 0.75, 0.255], ["As", 0.125, 0.375, 0.2125], ["As", 0.375, 0.125, 0.2125], ["As", 0.125, 0.875, 0.2125], ["As", 0.375, 0.625, 0.2125], ["As", 0.625, 0.375, 0.2125], ["As", 0.875, 0.125, 0.2125], ["As", 0.625, 0.875, 0.2125], ["As", 0.875, 0.625, 0.2125], ["In", 0.0, 0.25, 0.17], ["In", 0.25, 0.0, 0.17], ["In", 0.0, 0.75, 0.17], ["In", 0.25, 0.5, 0.17], ["In", 0.5, 0.25, 0.17], ["In", 0.75, 0.0, 0.17], ["In", 0.5, 0.75, 0.17], ["In", 0.75, 0.5, 0.17], ["As", 0.125, 0.125, 0.1275], ["As", 0.375, 0.375, 0.1275], ["As", 0.125, 0.625, 0.1275], ["As", 0.375, 0.875, 0.1275], ["As", 0.625, 0.125, 0.1275], ["As", 0.875, 0.375, 0.1275], ["As", 0.625, 0.625, 0.1275], ["As", 0.875, 0.875, 0.1275], ["In", 0.9963, 0.0048, 0.0858], ["In", 0.2462, 0.2535, 0.0851], ["In", 0.9893, 0.5115, 0.0864], ["In", 0.2538, 0.7508, 0.0838], ["In", 0.5041, 0.9945, 0.0843], ["In", 0.7396, 0.2631, 0.0864], ["In", 0.4981, 0.5052, 0.0822], ["In", 0.7482, 0.7523, 0.0831], ["As", 0.1183, 0.3884, 0.0473], ["As", 0.3801, 0.1273, 0.0443], ["As", 0.1302, 0.8892, 0.0433], ["As", 0.3831, 0.6386, 0.0381], ["As", 0.6286, 0.3825, 0.0396], ["As", 0.8706, 0.1414, 0.0476], ["As", 0.6266, 0.8783, 0.0371], ["As", 0.8594, 0.6145, 0.0392], ["In", 0.9902, 0.2643, 0.0041], ["In", 0.2428, 0.0321, 0.9993], ["In", 0.9987, 0.7515, 0.0124], ["In", 0.2598, 0.4894, 0.0028], ["In", 0.49, 0.2598, 0.9997], ["In", 0.7317, 0.0445, 0.0036], ["In", 0.5438, 0.7208, 0.9898], ["In", 0.7423, 0.4747, 0.9824], ["Y", 0.4384, 0.4434, 0.93], ["Nb", 0.582, 0.7397, 0.7104], ["O", 0.6432, 0.5415, 0.5359], ["O", 0.8864, 0.5826, 0.5463], ["O", 0.4018, 0.4081, 0.9871], ["O", 0.2151, 0.5833, 0.9527], ["O", 0.7632, 0.4255, 0.6045], ["Nb", 0.1994, 0.9802, 0.9058], ["Nb", 0.283, 0.6728, 0.7074], ["O", 0.0185, 0.537, 0.477], ["Nb", 0.2228, 0.2163, 0.6484], ["Nb", 0.8594, 0.4311, 0.718], ["O", 0.7723, 0.9487, 0.6793], ["O", 0.8671, 0.019, 0.9683], ["Nb", 0.145, 0.805, 0.5242], ["O", 0.8284, 0.5009, 0.6748], ["O", 0.2673, 0.4229, 0.5214], ["Nb", 0.7014, 0.5415, 0.6384], ["O", 0.1223, 0.2358, 0.8274], ["O", 0.6752, 0.6245, 0.9687], ["O", 0.6709, 0.9358, 0.6008], ["O", 0.2336, 0.8129, 0.6833], ["Nb", 0.6071, 0.6648, 0.913], ["O", 0.5569, 0.1062, 0.9019], ["Nb", 0.394, 0.8877, 0.4935], ["O", 0.2764, 0.0035, 0.4924], ["Nb", 0.5768, 0.6521, 0.506], ["Nb", 0.8177, 0.1922, 0.5326], ["O", 0.7443, 0.9243, 0.4969], ["Y", 0.62, 0.9568, 0.5405], ["O", 0.1661, 0.3734, 0.9678], ["O", 0.7952, 0.1925, 0.9241], ["O", 0.8841, 0.8331, 0.5989], ["Nb", 0.8285, 0.7203, 0.5659], ["Nb", 0.1978, 0.3168, 0.553], ["O", 0.5105, 0.797, 0.5156], ["O", 0.1042, 0.1735, 0.6245], ["O", 0.102, 0.332, 0.8955], ["O", 0.6786, 0.9704, 0.8314], ["O", 0.0002, 0.5053, 0.9199], ["O", 0.9264, 0.2172, 0.5663], ["Nb", 0.1516, 0.9435, 0.6802], ["O", 0.1059, 0.9465, 0.5405], ["O", 0.4348, 0.7172, 0.7003], ["O", 0.6308, 0.3838, 0.6698], ["O", 0.6287, 0.1785, 0.4481], ["Nb", 0.5939, 0.4947, 0.7753], ["O", 0.8405, 0.3878, 0.8827], ["Y", 0.0148, 0.0695, 0.5836], ["O", 0.3247, 0.6826, 0.8311], ["O", 0.1278, 0.61, 0.7103], ["O", 0.0541, 0.0896, 0.7736], ["O", 0.3127, 0.1543, 0.9543], ["O", 0.6548, 0.3873, 0.9386], ["O", 0.6028, 0.8104, 0.9401], ["O", 0.0421, 0.9922, 0.9131], ["Nb", 0.9963, 0.1384, 0.8297], ["O", 0.7947, 0.2871, 0.7139], ["O", 0.8482, 0.14, 0.8077], ["O", 0.3018, 0.5309, 0.69], ["Nb", 0.7642, 0.0165, 0.7946], ["O", 0.2603, 0.6128, 0.4695], ["O", 0.1326, 0.1714, 0.542], ["O", 0.7791, 0.6451, 0.6103], ["O", 0.6963, 0.1119, 0.5459], ["Nb", 0.7971, 0.9378, 0.6256], ["O", 0.8329, 0.3945, 0.4418], ["O", 0.2262, 0.0825, 0.6795], ["O", 0.1471, 0.6071, 0.8097], ["O", 0.367, 0.0086, 0.8996], ["O", 0.214, 0.8722, 0.8684], ["O", 0.1321, 0.8352, 0.7968], ["O", 0.5501, 0.3041, 0.5781], ["O", 0.8606, 0.1797, 0.4836], ["O", 0.7394, 0.3361, 0.5339], ["O", 0.8639, 0.0634, 0.6175], ["Nb", 0.0334, 0.9446, 0.7759], ["Nb", 0.9476, 0.3546, 0.9162], ["Nb", 0.1887, 0.7465, 0.8369], ["O", 0.5454, 0.5131, 0.8847], ["Nb", 0.6428, 0.284, 0.7053], ["O", 0.0202, 0.7223, 0.9568], ["O", 0.2945, 0.8152, 0.5307], ["O", 0.9499, 0.175, 0.8765], ["O", 0.1175, 0.6837, 0.8796], ["Nb", 0.395, 0.1573, 0.9056], ["O", 0.5454, 0.8964, 0.6848], ["O", 0.4787, 0.0541, 0.5667], ["O", 0.9283, 0.7947, 0.5251], ["O", 0.0045, 0.2202, 0.944], ["O", 0.2268, 0.9302, 0.9526], ["O", 0.5825, 0.5222, 0.6098], ["O", 0.9012, 0.0278, 0.5362], ["Nb", 0.8907, 0.9235, 0.4985], ["O", 0.2314, 0.4479, 0.7597], ["O", 0.1338, 0.8012, 0.4745], ["O", 0.36, 0.2136, 0.8558], ["O", 0.4527, 0.5063, 0.7917], ["O", 0.0735, 0.9451, 0.6388], ["O", 0.679, 0.6942, 0.4712], ["O", 0.1997, 0.1383, 0.8954], ["O", 0.065, 0.4062, 0.546], ["Nb", 0.0923, 0.6233, 0.9275], ["O", 0.634, 0.1616, 0.9765], ["Nb", 0.1496, 0.0838, 0.4969], ["O", 0.0217, 0.9932, 0.834], ["O", 0.3399, 0.2317, 0.5454], ["O", 0.5932, 0.629, 0.7491], ["Nb", 0.6584, 0.4156, 0.5678], ["O", 0.4856, 0.2641, 0.9373], ["O", 0.3716, 0.4029, 0.4496], ["O", 0.6763, 0.0602, 0.7554], ["O", 0.3661, 0.1857, 0.6259], ["O", 0.7721, 0.4894, 0.7527], ["O", 0.8868, 0.3817, 0.9662], ["O", 0.7361, 0.5788, 0.8982], ["O", 0.1925, 0.3318, 0.6818], ["O", 0.3015, 0.6595, 0.7575], ["O", 0.8801, 0.9182, 0.7789], ["O", 0.6575, 0.6646, 0.6743], ["Nb", 0.3542, 0.5174, 0.4907], ["O", 0.4745, 0.6245, 0.9404], ["Nb", 0.1659, 0.4615, 0.714], ["Nb", 0.2278, 0.2988, 0.8603], ["O", 0.6375, 0.3, 0.8747], ["O", 0.6997, 0.7577, 0.5469], ["Nb", 0.6478, 0.9821, 0.7066], ["O", 0.6712, 0.4813, 0.8205], ["O", 0.0134, 0.4232, 0.7252], ["O", 0.6602, 0.8495, 0.7388], ["O", 0.225, 0.3358, 0.6012], ["Y", 0.6239, 0.927, 0.8909], ["Nb", 0.6477, 0.2303, 0.9244], ["O", 0.8887, 0.8728, 0.4446], ["Nb", 0.8999, 0.06, 0.9204], ["O", 0.0297, 0.0166, 0.4722], ["O", 0.4275, 0.594, 0.5273], ["O", 0.1109, 0.6581, 0.5436], ["O", 0.1843, 0.1991, 0.4671], ["O", 0.0613, 0.924, 0.723], ["O", 0.5062, 0.5623, 0.4669], ["O", 0.7981, 0.9761, 0.8974], ["O", 0.5819, 0.3577, 0.7475], ["O", 0.5023, 0.9943, 0.4869], ["O", 0.3015, 0.3205, 0.9108], ["O", 0.6054, 0.1374, 0.6919], ["Nb", 0.6828, 0.4492, 0.8733], ["Nb", 0.4422, 0.1905, 0.5797], ["O", 0.1365, 0.1622, 0.9905], ["Nb", 0.0223, 0.5416, 0.5269], ["O", 0.5994, 0.7565, 0.8726], ["Nb", 0.2843, 0.5487, 0.8], ["Nb", 0.1746, 0.2441, 0.9443], ["O", 0.2695, 0.4311, 0.8374], ["O", 0.374, 0.8295, 0.4484]]}, "structure_after_r2scan": {"lattice_angstrom": [[12.219, 0.0, 0.0], [0.0, 12.219, 0.0], [0.0, 0.0, 35.939]], "sites_fractional": [["In", 0.9905, 0.97, 0.4138], ["In", 0.2704, 0.2743, 0.4243], ["In", 0.9621, 0.4729, 0.4241], ["In", 0.2379, 0.7223, 0.4288], ["In", 0.5462, 0.045, 0.4306], ["In", 0.7792, 0.2359, 0.4379], ["In", 0.496, 0.4736, 0.4148], ["In", 0.7552, 0.7601, 0.427], ["As", 0.1214, 0.3785, 0.3848], ["As", 0.3831, 0.1264, 0.387], ["As", 0.1389, 0.8584, 0.3808], ["As", 0.3723, 0.6199, 0.3812], ["As", 0.6413, 0.3566, 0.3833], ["As", 0.8769, 0.1227, 0.3829], ["As", 0.6219, 0.8826, 0.387], ["As", 0.87, 0.6273, 0.3835], ["In", 0.0012, 0.249, 0.3406], ["In", 0.2563, 0.0039, 0.3414], ["In", 0.9975, 0.7459, 0.3396], ["In", 0.2467, 0.4981, 0.3393], ["In", 0.5022, 0.2525, 0.3407], ["In", 0.7486, 0.9989, 0.3407], ["In", 0.4998, 0.7521, 0.3415], ["In", 0.7446, 0.4974, 0.341], ["As", 0.125, 0.125, 0.2975], ["As", 0.375, 0.375, 0.2975], ["As", 0.125, 0.625, 0.2975], ["As", 0.375, 0.875, 0.2975], ["As", 0.625, 0.125, 0.2975], ["As", 0.875, 0.375, 0.2975], ["As", 0.625, 0.625, 0.2975], ["As", 0.875, 0.875, 0.2975], ["In", 0.0, 0.0, 0.255], ["In", 0.25, 0.25, 0.255], ["In", 0.0, 0.5, 0.255], ["In", 0.25, 0.75, 0.255], ["In", 0.5, 0.0, 0.255], ["In", 0.75, 0.25, 0.255], ["In", 0.5, 0.5, 0.255], ["In", 0.75, 0.75, 0.255], ["As", 0.125, 0.375, 0.2125], ["As", 0.375, 0.125, 0.2125], ["As", 0.125, 0.875, 0.2125], ["As", 0.375, 0.625, 0.2125], ["As", 0.625, 0.375, 0.2125], ["As", 0.875, 0.125, 0.2125], ["As", 0.625, 0.875, 0.2125], ["As", 0.875, 0.625, 0.2125], ["In", 0.0, 0.25, 0.17], ["In", 0.25, 0.0, 0.17], ["In", 0.0, 0.75, 0.17], ["In", 0.25, 0.5, 0.17], ["In", 0.5, 0.25, 0.17], ["In", 0.75, 0.0, 0.17], ["In", 0.5, 0.75, 0.17], ["In", 0.75, 0.5, 0.17], ["As", 0.125, 0.125, 0.1275], ["As", 0.375, 0.375, 0.1275], ["As", 0.125, 0.625, 0.1275], ["As", 0.375, 0.875, 0.1275], ["As", 0.625, 0.125, 0.1275], ["As", 0.875, 0.375, 0.1275], ["As", 0.625, 0.625, 0.1275], ["As", 0.875, 0.875, 0.1275], ["In", 0.9985, 0.0014, 0.0858], ["In", 0.251, 0.2477, 0.0852], ["In", 0.993, 0.5077, 0.0852], ["In", 0.2551, 0.7478, 0.0841], ["In", 0.5069, 0.9909, 0.0843], ["In", 0.7439, 0.2575, 0.0856], ["In", 0.5002, 0.5023, 0.0821], ["In", 0.752, 0.7476, 0.0827], ["As", 0.1165, 0.3741, 0.0463], ["As", 0.3786, 0.1172, 0.0438], ["As", 0.1291, 0.8819, 0.0433], ["As", 0.3799, 0.6306, 0.0369], ["As", 0.6236, 0.3713, 0.0391], ["As", 0.8699, 0.1307, 0.046], ["As", 0.6245, 0.868, 0.0373], ["As", 0.8579, 0.6064, 0.0373], ["In", 0.9917, 0.2476, 0.0021], ["In", 0.2445, 0.0146, 0.9987], ["In", 0.9998, 0.7437, 0.0123], ["In", 0.2609, 0.4727, 0.0047], ["In", 0.4892, 0.2437, 0.9982], ["In", 0.7342, 0.0255, 0.0029], ["In", 0.5411, 0.7069, 0.9911], ["In", 0.7389, 0.4531, 0.9821], ["Y", 0.4037, 0.4267, 0.9278], ["Nb", 0.5943, 0.7143, 0.7181], ["O", 0.6397, 0.5227, 0.5374], ["O", 0.8859, 0.5614, 0.5493], ["O", 0.3875, 0.3793, 0.9848], ["O", 0.2428, 0.5267, 0.9445], ["O", 0.7609, 0.4081, 0.6072], ["Nb", 0.1925, 0.947, 0.9053], ["Nb", 0.2984, 0.6309, 0.7064], ["O", 0.0151, 0.5268, 0.4782], ["Nb", 0.2317, 0.176, 0.6484], ["Nb", 0.8628, 0.4029, 0.7189], ["O", 0.7553, 0.9295, 0.6789], ["O", 0.8626, 0.9749, 0.968], ["Nb", 0.1478, 0.7869, 0.5242], ["O", 0.8271, 0.4766, 0.6769], ["O", 0.2769, 0.405, 0.5228], ["Nb", 0.7022, 0.5226, 0.6403], ["O", 0.111, 0.1859, 0.8248], ["O", 0.6636, 0.6007, 0.9699], ["O", 0.6727, 0.9194, 0.5995], ["O", 0.2526, 0.7692, 0.6804], ["Nb", 0.5986, 0.6308, 0.9148], ["O", 0.5476, 0.0734, 0.9027], ["Nb", 0.3953, 0.8768, 0.4927], ["O", 0.2742, 0.9888, 0.4917], ["Nb", 0.5772, 0.6388, 0.5073], ["Nb", 0.8188, 0.1765, 0.5334], ["O", 0.7469, 0.9042, 0.495], ["Y", 0.6227, 0.9389, 0.5387], ["O", 0.1297, 0.347, 0.9614], ["O", 0.7773, 0.1265, 0.9214], ["O", 0.8818, 0.81, 0.5995], ["Nb", 0.8261, 0.6993, 0.5661], ["Nb", 0.2004, 0.2973, 0.5518], ["O", 0.5126, 0.7858, 0.5149], ["O", 0.1152, 0.1351, 0.6233], ["O", 0.0913, 0.3026, 0.8899], ["O", 0.673, 0.9048, 0.8267], ["O", 0.0016, 0.495, 0.9195], ["O", 0.9248, 0.1959, 0.5686], ["Nb", 0.1679, 0.8989, 0.6782], ["O", 0.0993, 0.9257, 0.5396], ["O", 0.4522, 0.6734, 0.7052], ["O", 0.6268, 0.3674, 0.6731], ["O", 0.6339, 0.1671, 0.4504], ["Nb", 0.6004, 0.4686, 0.7804], ["O", 0.8455, 0.3542, 0.8857], ["Y", 0.0132, 0.046, 0.582], ["O", 0.3316, 0.6439, 0.8304], ["O", 0.1395, 0.571, 0.7061], ["O", 0.0418, 0.0391, 0.7695], ["O", 0.308, 0.1285, 0.9532], ["O", 0.6745, 0.3517, 0.9367], ["O", 0.5929, 0.783, 0.9397], ["O", 0.0355, 0.941, 0.9125], ["Nb", 0.9868, 0.0792, 0.826], ["O", 0.7925, 0.2617, 0.713], ["O", 0.8426, 0.0558, 0.8035], ["O", 0.3163, 0.4869, 0.6911], ["Nb", 0.7528, 0.9378, 0.7872], ["O", 0.2586, 0.5975, 0.4706], ["O", 0.1301, 0.1524, 0.5411], ["O", 0.7735, 0.6291, 0.612], ["O", 0.6939, 0.097, 0.5442], ["Nb", 0.7947, 0.9141, 0.6265], ["O", 0.8326, 0.3907, 0.441], ["O", 0.2384, 0.0417, 0.6775], ["O", 0.1505, 0.5713, 0.8111], ["O", 0.358, 0.9831, 0.8996], ["O", 0.2227, 0.8406, 0.867], ["O", 0.1468, 0.7913, 0.7942], ["O", 0.5476, 0.2859, 0.5769], ["O", 0.8675, 0.1804, 0.4851], ["O", 0.742, 0.3206, 0.5374], ["O", 0.8695, 0.0354, 0.6194], ["Nb", 0.0372, 0.8926, 0.7731], ["Nb", 0.9552, 0.3428, 0.9191], ["Nb", 0.1993, 0.7151, 0.8367], ["O", 0.5418, 0.4735, 0.8887], ["Nb", 0.6398, 0.2641, 0.7072], ["O", 0.0698, 0.6866, 0.9632], ["O", 0.2962, 0.8017, 0.5299], ["O", 0.9365, 0.1016, 0.8726], ["O", 0.1296, 0.6541, 0.8804], ["Nb", 0.3912, 0.1303, 0.9056], ["O", 0.5324, 0.8687, 0.6991], ["O", 0.4779, 0.0289, 0.564], ["O", 0.9214, 0.7737, 0.5256], ["O", 0.9925, 0.1946, 0.9402], ["O", 0.2241, 0.9074, 0.9526], ["O", 0.5807, 0.5043, 0.6129], ["O", 0.896, 0.0119, 0.5347], ["Nb", 0.8935, 0.9035, 0.4978], ["O", 0.2327, 0.4115, 0.759], ["O", 0.1306, 0.783, 0.4747], ["O", 0.3466, 0.1736, 0.8549], ["O", 0.4568, 0.4772, 0.7935], ["O", 0.0872, 0.9047, 0.6378], ["O", 0.6767, 0.6787, 0.4712], ["O", 0.1782, 0.1041, 0.8955], ["O", 0.0694, 0.3891, 0.5444], ["Nb", 0.1148, 0.5914, 0.9276], ["O", 0.6284, 0.1417, 0.9772], ["Nb", 0.1485, 0.071, 0.4952], ["O", 0.0324, 0.9384, 0.8304], ["O", 0.3393, 0.2054, 0.5436], ["O", 0.6092, 0.6114, 0.7576], ["Nb", 0.6555, 0.3988, 0.5693], ["O", 0.4825, 0.2461, 0.9345], ["O", 0.3728, 0.3935, 0.4493], ["O", 0.6722, 0.0369, 0.7557], ["O", 0.3712, 0.1589, 0.6236], ["O", 0.7794, 0.4578, 0.7553], ["O", 0.8879, 0.3644, 0.9679], ["O", 0.7314, 0.5464, 0.9024], ["O", 0.199, 0.2918, 0.6812], ["O", 0.3004, 0.6199, 0.7566], ["O", 0.8902, 0.853, 0.7759], ["O", 0.6667, 0.6452, 0.6806], ["Nb", 0.3557, 0.5048, 0.4914], ["O", 0.465, 0.5977, 0.94], ["Nb", 0.1717, 0.4236, 0.7123], ["Nb", 0.2121, 0.2542, 0.8569], ["O", 0.6394, 0.263, 0.8743], ["O", 0.6964, 0.7356, 0.5467], ["Nb", 0.6375, 0.9701, 0.7088], ["O", 0.6707, 0.4501, 0.8252], ["O", 0.0178, 0.3907, 0.7233], ["O", 0.6826, 0.8342, 0.7441], ["O", 0.2254, 0.3094, 0.5999], ["Y", 0.6153, 0.8872, 0.8895], ["Nb", 0.6439, 0.1953, 0.9241], ["O", 0.8904, 0.8599, 0.4439], ["Nb", 0.8893, 0.0039, 0.9181], ["O", 0.0275, 0.003, 0.4717], ["O", 0.428, 0.5864, 0.5276], ["O", 0.1106, 0.6417, 0.5442], ["O", 0.1831, 0.187, 0.4661], ["O", 0.0799, 0.8771, 0.7205], ["O", 0.5066, 0.5482, 0.4681], ["O", 0.7926, 0.9113, 0.8968], ["O", 0.5884, 0.334, 0.7508], ["O", 0.5036, 0.9825, 0.4853], ["O", 0.2876, 0.2834, 0.9085], ["O", 0.5951, 0.1182, 0.6924], ["Nb", 0.6814, 0.4117, 0.8798], ["Nb", 0.4447, 0.1666, 0.5768], ["O", 0.1307, 0.1397, 0.9887], ["Nb", 0.0219, 0.5253, 0.5277], ["O", 0.589, 0.7178, 0.8731], ["Nb", 0.283, 0.5095, 0.8004], ["Nb", 0.1637, 0.2143, 0.9417], ["O", 0.2634, 0.3874, 0.8346], ["O", 0.3726, 0.8168, 0.4483]]}, "definitions": "The barrier for holes is the channel's valence edge less the insulator's, and that for electrons is the insulator's conduction edge less the channel's. By our own rule, the glass's valence edge passes over one filled level for every 20 anions, which in oxides usually puts it 0.2 to 0.7 eV under the highest, and with nitrogen can put it further. Its conduction edge passes over up to as many empty levels that are spread over fewer than ten atoms.", "run_times": ["r²SCAN and HSE06 on the channel's crystal in our DFT code (8 atoms): 52 s on 16 vCPUs (AMD EPYC).", "melt, quench and vibrations of the glass with PET-MAD, 6 runs (102 atoms): 856 to 2,174 s each on 4 vCPUs (AMD EPYC, Intel Xeon).", "r²SCAN relaxation of the glass in our DFT code, 6 runs (102 atoms): 284 to 1,594 s each on 16 vCPUs (Intel Xeon).", "levels of the glass in our DFT code, once with HSE06 and twice with dielectric-dependent PBE0, 6 runs (102 atoms): 407 to 1,125 s each on 16 vCPUs (AMD EPYC, Intel Xeon).", "melt and quench of the insulator on the channel with PET-MAD, 10 runs (243 atoms): 661 to 1,520 s each on 16 vCPUs (AMD EPYC, Intel Xeon).", "r²SCAN relaxation of the stack in our DFT code, 10 runs (243 atoms): 390 to 899 s each on 16 vCPUs (AMD EPYC, Intel Xeon)."]}